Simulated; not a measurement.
{"formula": "RbUSeS", "space_group": "R3m", "property": "electric field gradients and quadrupole couplings", "method": {"name": "r²SCAN+rVV10", "program": "dft", "known_error": "In our tests on 74 crystals, none a known magnet or with a U, 83 quadrupole couplings lay typically 10% from the measured ones, but small ones can be far off, and in four salts with nearly degenerate d orbitals Fe's Mössbauer splittings were mostly 1.6 to 3 times too large."}, "notes": ["The gradients are for atoms at rest. Vzz is the tensor's principal value of largest size. A coupling is the size of eQVzz/h, for the isotope's tabulated quadrupole moment Q (Stone, IAEA, INDC(NDS)-0833, 2021).", "Spin–orbit coupling is left out, which can move the gradients at and beside U. In our tests it moved some heavy elements' by next to nothing, and Bi's in Bi₂Se₃ by over half.", "The gradients are those of the magnetic state, whose order, uneven filling of the orbitals or slight distortion can give a site a gradient or an asymmetry that the structure's symmetry forbids. Where it makes a site's atoms differ, the largest is given. An NQR line leaves out the hyperfine field of that order, which would split it.", "The remaining notes are on the crystal's structure and ground state.", "A partly filled 5f shell has several states in r²SCAN, and a calculation can end in one that is up to 0.1 eV per atom above the lowest, with another gap and another ranking of the magnetic orders.", "The ground state's moments on uranium are the spins alone, without the orbital moments that spin–orbit coupling brings. The real moments on uranium, and their order, may be quite different, or they may vanish.", "r²SCAN puts the filled 5f levels of uranium too high and the empty ones too low, which can close a gap, and then makes its magnetic order unreliable.", "r²SCAN+rVV10 can give a metal moments that are too large, or that the real one lacks, and can choose the wrong order."], "caution": "Some of these results are doubtful; see the notes after them.", "values": {"sites": {"Rb": {"Vzz_1e21_V_per_m2": -6.33, "asymmetry": 0.0, "Vzz_axis": "along c", "isotope": "87Rb", "quadrupole_coupling_size_MHz": 20.4, "highest_NQR_line_MHz": 10.2}, "U": {"Vzz_1e21_V_per_m2": null}, "Se": {"Vzz_1e21_V_per_m2": 0.98, "asymmetry": 0.0}, "S": {"Vzz_1e21_V_per_m2": -0.2, "asymmetry": 0.0, "isotope": "33S", "quadrupole_coupling_size_MHz": 0.329, "highest_NQR_line_MHz": 0.165}}}, "structure": {"cell": {"a": 4.173, "c": 23.883}, "sites": [["Rb", "3a", 0, 0, 0], ["U", "3a", 0, 0, 0.1742], ["Se", "3a", 0, 0, 0.7697], ["S", "3a", 0, 0, 0.5708]], "relaxed_in": "r²SCAN+rVV10", "starting_structure": "a calculated one from the Alexandria database"}, "ground_state": {"method": "r²SCAN+rVV10", "program": "dft", "energy_above_hull_meV_per_atom": 25, "magnetic_order": "ferromagnetic", "kind_of_order_is_decided_in_this_method": false}, "notes_on_the_results": {"notes": ["In 10²¹ V/m², Vzz comes out as +4.3 (asymmetry 0.00) at U. That isn't given as a value, since the f shell may be partly filled, and this calculation can't be relied on for which of its orbitals are filled.", "At Se and S, a coarser mesh of k-points may change the gradient by up to a quarter, or by 0.04 × 10²¹ V/m² where it is small.", "The remaining notes are on the crystal's structure and ground state.", "The magnetic order is undecided, since the lowest states are too close to rank with confidence.", "The ground state's bands, in r²SCAN+rVV10, touch or overlap only slightly, and that functional can close a real gap.", "Spin–orbit coupling takes the ground state's density of states at the Fermi level from 0.10 to 0.13 per eV per atom."]}, "run_times": {"this_property": ["r²SCAN+rVV10 single point with electric field gradients, 2 runs (4 atoms, spin-polarised): 2.3 min (4,000 k-points) and 4.9 min (10,584 k-points) on 16 vCPUs (Intel Xeon)."]}}